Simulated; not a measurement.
{"formula": "BaMg7Zn5", "space_group": "Imm2", "property": "electric field gradients and quadrupole couplings", "method": {"name": "r²SCAN", "program": "dft", "known_error": "In our tests on 74 crystals, 83 quadrupole couplings of various elements lay typically 10% from the measured ones, and within 25% four times in five, though small ones can be far off."}, "notes": ["The gradients are for atoms at rest. Vzz is the tensor's principal value of largest size. A coupling is the size of eQVzz/h, for the isotope's tabulated quadrupole moment Q (Stone, IAEA, INDC(NDS)-0833, 2021). A site's number counts its element's sites in the structure's order."], "caution": "Some of these results are doubtful; see the notes after them.", "structure": {"cell": {"a": 5.446, "b": 9.847, "c": 9.939}, "sites": [["Ba", "2a", 0, 0, 0], ["Mg", "2a", 0, 0, 0.3445], ["Mg", "2a", 0, 0, 0.6413], ["Mg", "2b", 0, 0.5, 0.2692], ["Mg", "4d", 0, 0.2854, 0.4991], ["Mg", "4d", 0, 0.3531, 0.9908], ["Zn", "2b", 0, 0.5, 0.7196], ["Zn", "8e", 0.2486, 0.2554, 0.7471]], "relaxed_in": "r²SCAN", "starting_structure": "a calculated one from the Alexandria database"}, "values": {"sites": {"Ba": {"Vzz_1e21_V_per_m2": null}, "Mg1": {"Vzz_1e21_V_per_m2": null}, "Mg2": {"Vzz_1e21_V_per_m2": -0.13, "asymmetry": 0.44, "isotope": "25Mg", "quadrupole_coupling_size_MHz": 0.625, "highest_NQR_line_MHz": 0.181}, "Mg3": {"Vzz_1e21_V_per_m2": -0.42, "asymmetry": 0.75, "isotope": "25Mg", "quadrupole_coupling_size_MHz": 2.0, "highest_NQR_line_MHz": 0.551}, "Mg4": {"Vzz_1e21_V_per_m2": -0.65, "asymmetry": 1.0, "isotope": "25Mg", "quadrupole_coupling_size_MHz": 3.1, "highest_NQR_line_MHz": 0.822}, "Mg5": {"Vzz_1e21_V_per_m2": -0.26, "asymmetry": 0.55, "isotope": "25Mg", "quadrupole_coupling_size_MHz": 1.26, "highest_NQR_line_MHz": 0.359}, "Zn1": {"Vzz_1e21_V_per_m2": 1.51, "asymmetry": 0.26, "Vzz_axis": "along c", "isotope": "67Zn", "quadrupole_coupling_size_MHz": 4.45, "highest_NQR_line_MHz": 1.32}, "Zn2": {"Vzz_1e21_V_per_m2": -0.84, "asymmetry": 0.7, "Vzz_axis": "at 47° to its shortest bond (to Zn)", "isotope": "67Zn", "quadrupole_coupling_size_MHz": 2.47, "highest_NQR_line_MHz": 0.687}}}, "ground_state": {"method": "r²SCAN", "program": "dft", "energy_above_hull_meV_per_atom": 34, "magnetic_order": "none"}, "notes_on_the_results": {"notes": ["In 10²¹ V/m², Vzz comes out as −1.16 (asymmetry 0.66) at Ba and +0.08 (asymmetry 0.74) at Mg1. That isn't given as a value, since it changes much with the k-points.", "At Zn2, a coarser mesh of k-points changes the gradient by 20%.", "At Mg2, Mg3, Mg4 and Mg5, a coarser mesh of k-points may change the gradient by up to a quarter, or by 0.04 × 10²¹ V/m² where it is small.", "Where the asymmetry is near 1, Vzz's sign and axis say little."]}, "run_times": {"this_property": ["r²SCAN single point with electric field gradients, 2 runs (13 atoms): 15 s (375 k-points) and 28 s (768 k-points) on 16 vCPUs (AMD EPYC)."]}}